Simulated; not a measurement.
{"formula": "HfAgAuZn", "space_group": "F-43m", "property": "Mössbauer parameters", "of": {"nucleus": "197Au"}, "method": {"name": "r²SCAN", "program": "dft", "known_error": "In our tests on ten salts, and no alloy, its splittings missed the measured ones by 0.4 mm/s on average, and by as much where they were small."}, "notes": ["The parameters are for atoms at rest. They are calculated with harder PAW data than usual. Velocities are for the γ ray of 77.3 keV.", "The line was fitted to shifts from −1.47 to +2.45 mm/s, so one outside that range may be further off.", "The values leave out spin–orbit coupling."], "structure": {"cell": {"a": 6.508}, "sites": [["Hf", "4a", 0, 0, 0], ["Ag", "4b", 0.5, 0.5, 0.5], ["Au", "4c", 0.25, 0.25, 0.25], ["Zn", "4d", 0.75, 0.75, 0.75]], "relaxed_in": "r²SCAN", "starting_structure": "a calculated one from the Open Quantum Materials Database"}, "values": {"sites": {"Au": {"isomer_shift_mm_per_s": null, "quadrupole_splitting_mm_per_s": 0}}}, "ground_state": {"method": "r²SCAN", "program": "dft", "energy_above_hull_meV_per_atom": 114, "magnetic_order": "none"}, "notes_on_the_results": {"notes": ["At Au the isomer shift comes out as +4.73 mm/s.", "By Löwdin's projections, Au's d orbitals hold 9.55 electrons. These counts move charge from anions to cations, so they compare only between sites with like neighbours, and to about 0.03 electron.", "The isomer shift is against a source in Pt, from the density at the nucleus by a straight line that is fitted to the measured shifts of 12 sites. It misses those by nearly a fifth of their range, so the shift isn't given as a value."]}, "run_times": {"this_property": ["r²SCAN single point with electric field gradients, 2 runs (4 atoms, 800 eV cutoff): 93 s (18×18×18 k-mesh) and 2.7 min (24×24×24 k-mesh) on 4 vCPUs (Intel Xeon).", "r²SCAN single point (4 atoms, 15×15×15 k-mesh): 16 s on 4 vCPUs (Intel Xeon).", "Together these used 18 vCPU-minutes."]}}